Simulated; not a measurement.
{"formula": "C8H8BrN3O2S", "space_group": "P-1", "property": "band gap", "method": {"name": "HSE06, without phonons or spin–orbit coupling, but for the values that name the coupling", "program": "dft", "known_error": ""}, "notes": ["Coordinates of k are in the reciprocal axes of the conventional cell."], "structure": {"cell": {"a": 4.331, "b": 8.576, "c": 14.301, "alpha": 100.82, "beta": 91.37, "gamma": 103.8}, "sites": [["C", "2i", 0.0112, 0.0121, 0.2118], ["C", "2i", 0.0079, 0.8214, 0.7406], ["C", "2i", 0.011, 0.3061, 0.8867], ["C", "2i", 0.1629, 0.755, 0.2005], ["C", "2i", 0.1795, 0.9139, 0.2499], ["C", "2i", 0.1606, 0.0505, 0.8768], ["C", "2i", 0.1682, 0.2067, 0.9253], ["C", "2i", 0.3825, 0.5369, 0.3854], ["H", "2i", 0.0087, 0.3944, 0.4423], ["H", "2i", 0.0189, 0.4291, 0.9242], ["H", "2i", 0.2975, 0.6807, 0.2291], ["H", "2i", 0.2876, 0.9733, 0.9054], ["H", "2i", 0.3162, 0.184, 0.3707], ["H", "2i", 0.2189, 0.3663, 0.6721], ["H", "2i", 0.3924, 0.8855, 0.3645], ["H", "2i", 0.353, 0.5771, 0.7112], ["O", "2i", 0.1898, 0.7497, 0.7717], ["O", "2i", 0.3602, 0.9749, 0.3333], ["N", "2i", 0.1686, 0.3978, 0.3906], ["N", "2i", 0.1913, 0.2494, 0.3394], ["N", "2i", 0.3961, 0.4687, 0.6769], ["S", "2i", 0.3506, 0.7154, 0.4564], ["Br", "2i", 0.3986, 0.2845, 0.0463]], "relaxed_in": "r²SCAN+rVV10", "starting_structure": "a measured one from the Crystallography Open Database"}, "values": {"band_gap_eV": 3.85, "gap_type": "indirect, but nearly direct", "valence_top_at": "zone-boundary point k = (0.5, −0.5, 0.5)", "conduction_bottom_at": "zone-boundary point k = (0.5, 0, 0)", "least_direct_gap_eV": 3.87, "least_direct_gap_at": "zone-boundary point k = (0.5, 0, 0)", "band_gap_with_spin_orbit_eV": 3.85}, "ground_state": {"method": "r²SCAN+rVV10", "program": "dft", "energy_above_hull_meV_per_atom": 258, "band_gap_eV": 3.07, "magnetic_order": "none"}, "notes_on_the_results": {"notes": ["Spin–orbit coupling doesn't change the gap in r²SCAN on this structure, and so is taken not to change HSE06's.", "The remaining notes are on the crystal's structure and ground state.", "Its volume ends 5% smaller than in the measured structure from which it began. The calculation leaves out thermal and zero-point expansion."]}, "run_times": {"this_property": ["HSE06 single point with band energies (46 atoms, 18 k-points, bands at 6 k-points): 25 s on 32 vCPUs (AMD EPYC).", "r²SCAN single point, 2 runs (46 atoms): 5 s (24 k-points) and 11 s (96 k-points) on 16 vCPUs (AMD EPYC).", "r²SCAN single point with band energies, 2 runs (46 atoms, 24 k-points): 8 s (bands at 14 k-points) and 16 s (bands at 69 k-points) on 16 vCPUs (AMD EPYC).", "r²SCAN+SOC single point with band energies (46 atoms, 24 k-points, with a search for the band edges over many further k-points): 22 s on 16 vCPUs (AMD EPYC).", "Together these used 30 vCPU-minutes.", "Of these, the runs added for a study of the band edges with spin–orbit coupling (methods run: r²SCAN, r²SCAN+SOC) used 17 vCPU-minutes.", "A calculation may also rest on runs that weren't added for it."]}}